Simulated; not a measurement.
{"formula": "YAu2In", "space_group": "P6_3/mmc", "property": "orbital make-up of the electronic states", "method": {"name": "r²SCAN, with Löwdin's projections of the states", "program": "our DFT code", "known_error": "In our tests on 61 crystals, our DFT code and VASP agreed within 0.05 eV on a centre and 1 point on a share nine times in ten, but another choice of orbitals often changes a share by 10 to 60% of itself, and typically moves a centre by 0.1 eV, or by 0.3 for an early metal's d and 0.7 for a metal's p."}, "notes": ["Our DFT code projects the states on free atoms' orbitals, made orthogonal by Löwdin's method, and our own script averages over energy, so counts and shares are approximate.", "A shell's centre is the mean energy of the middle 80% of its filled states, over all its element's atoms, and its marks are the means around their 10% and 90% points. Its count includes its share of the bonds, so a formally empty shell has one too.", "Energies are from the Fermi level, and states are counted down to −12 eV, or −17 for Y 4d, In 5s and In 5p. A shell may have gaps between its marks, so its centre is a mean and needn't be a level. Weight in a distant band can pull a mark far out, and the centre too.", "Densities of states are of both spins, and are converged to about 5%, except beside narrow peaks and in dips. Those at the Fermi level are averaged over about 0.1 eV, so beside a steep edge they take in its tail.", "The rest of the states lies in shells that aren't named, such as most elements' outer s, or in no orbital, as between the atoms. Most metals' empty p shells aren't projected on, so their neighbours' counts and shares take in part of that weight.", "The d shell of Y is wide enough to take in part of the neighbours' states, so its weight in the filled states and at the Fermi level can be too high.", "These states are calculated without spin–orbit coupling, which would split Au 5d and In 5p."], "values": {"filled_shells": {"Y 4d": {"electrons_per_atom": 2.1, "centre_eV": -2.89, "lower_mark_eV": -6.6, "upper_mark_eV": -0.3}, "Au 5d": {"electrons_per_atom": 9.6, "centre_eV": -5.08, "lower_mark_eV": -6.2, "upper_mark_eV": -3.8}, "In 5s": {"electrons_per_atom": 1.3, "centre_eV": -6.15, "lower_mark_eV": -8.5, "upper_mark_eV": -1.8}, "In 5p": {"electrons_per_atom": 2.5, "centre_eV": -3.08, "lower_mark_eV": -6.6, "upper_mark_eV": -0.5}}, "states_at_the_fermi_level_per_eV_per_atom": 0.46, "mean_states_per_eV_per_atom_in_ranges_from_the_fermi_level": {"−1.5 to 0 eV": 0.42, "−0.3 to 0 eV": 0.37, "0 to 0.3 eV": 0.5, "0 to 1.5 eV": 0.34}, "shares_at_the_fermi_level_percent": {"Y 4d": 43, "In 5p": 31, "Au 5d": 12, "In 5s": 2, "the rest": 13}, "states_at_the_fermi_level_per_eV_per_atom_of_its_element": {"Y 4d": 0.8, "Au 5d": 0.11, "In 5s": 0.04, "In 5p": 0.57}}, "structure": {"cell": {"a": 4.718, "c": 9.012}, "sites": [["Y", "2c", "1/3", "2/3", 0.25], ["Au", "4f", "1/3", "2/3", 0.5921], ["In", "2a", 0, 0, 0]], "relaxed_in": "r²SCAN", "starting_structure": "a calculated one from the Open Quantum Materials Database"}, "ground_state": {"method": "r²SCAN", "program": "our DFT code", "energy_above_hull_meV_per_atom": 0, "magnetic_order": "none"}, "notes_on_the_results": {"notes": ["Within 1.5 eV of the Fermi level the density of states, per eV and atom and averaged over about 0.1 eV, is highest (0.53) at −0.95 eV. Within 1.5 eV of the Fermi level it is lowest (0.17) at +1.25 eV."]}, "run_times": {"this_property": ["Our DFT code, r²SCAN single point with density of states (8 atoms, 324 k-points, 2,048-point k-mesh for the density of states): 42 s on 4 vCPUs (Intel Xeon)."]}}